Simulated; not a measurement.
{"formula": "CoO", "space_group": "R-3m", "property": "sound speeds, the Debye temperature, and rough estimates of the thermal conductivity", "method": {"name": "Christoffel's equation for sound, starting from the crystal as relaxed in LDA", "program": "dft", "run_in": "LDA", "by_quantity": ["Debye temperature, longitudinal speed of sound, transverse speed of sound: LDA, from the elastic constants"], "in_general": "The elastic constants, from strained cells in the ground state's own method, give the speeds and the Debye temperature. Cahill's model gives the conductivity of a glass, and Slack's formula a rough one for the crystal, with no scattering calculated and the anharmonicity guessed from Poisson's ratio. In our test on 51 measured crystals, with r²SCAN's elastic constants, Slack's was typically off by a factor of 2.6, either way. The ground state's own program gives the stresses. Our own scripts fit the elastic constants to them, and apply the published formulas.", "caveats": ["The ground state's runs didn't search the filling of the open d or f shell, so a state of lower energy, perhaps with a gap, may have been missed."]}, "structure": {"cell": {"a": 2.694, "c": 7.978}, "sites": [["Co", "3a", 0, 0, 0], ["O", "3b", 0, 0, 0.5]], "relaxed_in": "LDA", "starting_structure": "a measured one from the Crystallography Open Database"}, "values": {"longitudinal_sound_speed_of_a_polycrystal_in_km/s": 7.13, "shear_sound_speed_of_a_polycrystal_in_km/s": 3.68, "Debye_mean_of_the_sound_speeds_in_km/s": 4.07, "highest_sound_speed_in_any_direction_in_km/s": 8.12, "lowest_sound_speed_in_any_direction_in_km/s": 3.13, "acoustic_impedance_of_a_polycrystal_in_MRayl": 53.1, "Debye_temperature_from_the_elastic_constants_in_K": 598, "least_lattice_thermal_conductivity_at_300_K_by_Cahill's_model_in_W/(m_K)": 1.49, "lattice_thermal_conductivity_at_300_K_by_Slack's_formula_in_W/(m_K)": null}, "notes_on_the_results": {"notes": ["Sound, from the elastic constants by the DFT code's LDA: in a polycrystal 7.13 km/s lengthwise and 3.68 in shear, from a bulk modulus of 244 GPa, a shear modulus of 101 GPa and a density of 7.44 g/cm³. Its acoustic impedance is 53.1 MRayl.", "The three waves' speeds in km/s are 6.67, 4.48 and 3.13 along a; 8.12, 4.06 and 4.06 along c. Over all directions they range from 3.13 to 8.12.", "Debye temperature: 598 K, from a mean speed of 4.07 km/s, which is over the single crystal's directions and weights the slowest waves most.", "Cahill's model gives 1.49 W/(m K) at 300 K for the conductivity that its lattice would have as a glass, which is roughly the least that it could have.", "In LDA it is a metal, whose electrons carry and scatter heat, so Slack's estimate is left out."]}, "run_times": {"this_calculation": ["LDA relaxation in a fixed cell for the elastic constants, 5 runs (4 atoms, 27×27×27 k-mesh, spin-polarised, 1 step): 28 s to 4.6 min each on 16 vCPUs (Intel Xeon), summing to 10 min."]}}